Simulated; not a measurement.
{"formula": "BaPtSbO6", "space_group": "P312", "property": "electronic permittivity and Born charges", "method": {"name": "HSE06 perturbation theory, with the ions held, on the structure from r²SCAN, in its magnetic order and averaged over that order's domains", "program": "dft", "known_error": "In our tests of HSE06 on 15 magnetic insulators, beside four in which it gave no value or didn't finish, the electronic permittivity was typically 6% from the measured one, and no crystal's mean error was much over 10%, except in two compounds of Eu, whose values were 20 and 51% too high, but no tested crystal had a moment on a 4d or 5d metal."}, "notes": ["HSE06, or a U, can also open a gap in a crystal that is really a metal, and an insulator's response then doesn't apply to it.", "The indices and the reflectance, at normal incidence, hold well below the gap and above the vibrations, and the polarisability is by Clausius and Mossotti's relation. A single permittivity is a mean over directions, and the single index and the reflectance follow from the mean electronic permittivity. The principal indices are listed lowest first, and the birefringence is their spread.", "Tensors have x along a and y in the plane of a and b, and a Born tensor is that of the atom at its site's listed position, with a row for each direction of the field.", "The structure's stability wasn't tested in HSE06.", "The remaining notes are on the crystal's structure and ground state.", "Without a U, r²SCAN can turn an insulating oxide or halide with moments into a metal.", "The magnetic orders were compared without spin–orbit coupling, which is strong on Pt, and can change which is lowest.", "r²SCAN can give a metal moments that are too large, or that the real one lacks, and can choose the wrong order."], "caution": "Some of these results are doubtful; see the notes after them.", "values": {"electronic_permittivity": 4.5, "refractive_index": 2.12, "principal_refractive_indices": [1.837, 2.252, 2.252], "birefringence": 0.415, "reflectance_below_the_gap": 0.129, "electronic_polarisability_Å3_per_formula_unit": 18.1, "electronic_permittivity_tensor": [[5.07, 0, 0], [0, 5.07, 0], [0, 0, 3.37]], "born_charges_e": [{"site": "Ba", "mean": 3.01, "tensor": [[2.51, 0, 0], [0, 2.51, 0], [0, 0, 4.0]]}, {"site": "Pt", "mean": 3.38, "tensor": [[4.01, 0, 0], [0, 4.01, 0], [0, 0, 2.11]]}, {"site": "Sb", "mean": 4.72, "tensor": [[6.38, 0, 0], [0, 6.38, 0], [0, 0, 1.4]]}, {"site": "O", "mean": -1.85, "tensor": [[-2.19, -0.64, -0.16], [-0.87, -2.11, -0.62], [-0.04, -0.61, -1.25]]}]}, "structure": {"cell": {"a": 5.289, "c": 5.819}, "sites": [["Ba", "1a", 0, 0, 0], ["Pt", "1d", "1/3", "2/3", 0.5], ["Sb", "1f", "2/3", "1/3", 0.5], ["O", "6l", 0.0025, 0.3797, 0.3097]], "relaxed_in": "r²SCAN", "starting_structure": "a calculated one from the Alexandria database"}, "ground_state": {"method": "r²SCAN", "program": "dft", "energy_above_hull_meV_per_atom": 52, "magnetic_order": "ferromagnetic", "kind_of_order_is_decided_in_this_method": false}, "notes_on_the_results": {"notes": ["The crystal has no gap in r²SCAN, and a separate run found one of 1.09 eV in HSE06. That gap is without spin–orbit coupling, which could narrow or close it.", "Where the gap without exact exchange is narrow or closed, as it is here, HSE06's electronic permittivity can be far off.", "The remaining notes are on the crystal's structure and ground state.", "The magnetic order is undecided, since the lowest states are too close to rank with confidence.", "A distortion to a lower symmetry strains the crystal by up to 1.5% and shifts atoms by up to 0.04 Å, which is averaged out in the structure that is given."]}, "run_times": {"this_property": ["HSE06 single point (9 atoms, 60 k-points, spin-polarised): 33 s on 16 vCPUs (Intel Xeon).", "HSE06 DFPT permittivity and Born charges with their ground state (9 atoms, 60 k-points, further k-points of its own for the field's response, spin-polarised): 4.3 min on 32 vCPUs (Intel Xeon).", "Together these used 2.4 vCPU-hours."]}}